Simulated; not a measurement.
{"formula": "Co3MnN4", "space_group": "I-42m", "property": "magnetic ground state among collinear orders", "method": {"name": "r²SCAN", "program": "dft", "known_error": "On metals of V to Ni other than oxides and halides in our tests, it told rightly whether a magnet has a net moment or is an antiferromagnet in 82 of 96, made strong magnets' net moments 14% too large on average, and gave moments to 13 of 22 that have no magnetic order. Its competing phases and elements may have used any of our builds. Put on one zero, their energies agreed within 0.13 meV per atom in nine of ten, but about one magnetic run in fifty ended in another state."}, "notes": ["The moments are spins alone, and a site's is that within a sphere whose radius is about 0.4 of its atom's shortest bond.", "A label such as Co1 counts that element's sites, in the structure's order.", "Moments that are too large can reverse the polarisation's sign, as they do in iron.", "In our tests r²SCAN made most magnetic metals' net moments too large, a few by over half. A weak moment can be several times too large, and even a large one may not be real.", "r²SCAN puts the magnetic metals Cr, Fe and Co too low in energy beside many of their compounds, so this crystal's energy above the hull may be too high."], "caution": "Some of these results are doubtful; see the notes after them.", "structure": {"cell": {"a": 4.291, "c": 8.602}, "sites": [["Co", "2a", 0, 0, 0], ["Co", "4d", 0, 0.5, 0.25], ["Mn", "2b", 0, 0, 0.5], ["N", "8i", 0.2413, 0.2413, 0.3785]], "relaxed_in": "r²SCAN", "starting_structure": "a calculated one from the Alexandria database"}, "values": {"magnetic_order": "ferrimagnetic", "kind_of_order_is_decided_in_this_method": true, "net_moment_μB_per_formula_unit": 0.31, "magnetisation_T": 0.045, "site_moments_μB": {"Co1": -1.58, "Co2": 1.58, "Mn": -1.33, "N": 0.03}, "spin_polarisation_at_fermi_level_percent": -7, "list_of_orders": [{"order": "the ground state's order (spins opposed in none of the Co1–Mn pairs at 3.00 Å, none of the Co2–Co2 pairs at 3.00 Å, all of the Co1–Co2 pairs at 3.01 Å and none of the Co1–Mn pairs at 4.26 Å)", "energy_meV_per_magnetic_atom": -0.2}, {"order": "Co opposed to Mn (spins opposed in all of the Co1–Mn pairs at 3.00 Å, none of the Co2–Co2 pairs at 3.00 Å, none of the Co1–Co2 pairs at 3.01 Å and all of the Co1–Mn pairs at 4.26 Å) (0.6 to 1.1 μB on Co)", "energy_meV_per_magnetic_atom": 0}, {"order": "spins opposed in all of the Co1–Mn pairs at 3.00 Å, all of the Co2–Co2 pairs at 3.00 Å, half of the Co1–Co2 pairs at 3.01 Å and none of the Co1–Mn pairs at 4.26 Å", "energy_meV_per_magnetic_atom": 9.8}]}, "ground_state": {"method": "r²SCAN", "program": "dft", "energy_above_hull_meV_per_atom": 106}, "notes_on_the_results": {"notes": ["By their coarse meshes of k-points, the list's energies can be several meV off.", "The polarisation is averaged over about 0.1 eV, and is negative since it favours the minority spin.", "Spins are opposed in all of the Co1–Co2 pairs at 3.04 Å and in all of the Co2–Mn pairs at 3.04 Å.", "This is the lowest state found from 19 collinear starts. The list's distances and energies, per Co or Mn atom, are from rougher runs with fewer k-points, on the structure relaxed from parallel spins. With the two compared states relaxed and with the full k-points, this state lies 15.2 meV per Co or Mn atom below the state that parallel spins led to. Some spins of a parallel start turned over by themselves, so there is no relaxed parallel state to compare with. The list leaves out further states, from +12.2 up.", "This order ends lower than in the list, after a relaxation that strains the crystal by up to 1.2%."]}}